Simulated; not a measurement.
{"formula": "Y6WO12", "space_group": "R-3", "property": "point defect", "of": {"defect": "Nb on W's site"}, "method": {"name": "HSE06 supercell at one k-point, with the atoms held where r²SCAN left them after a search in PBEsol, and corrected for its size", "program": "VASP 6.6.1, with our DFT code for the band gap and the permittivities, and pydefect 0.10.1 for the correction", "known_error": "Only two deep acceptors' levels were checked, which were 0.06 and 0.13 eV deeper than measured; it binds localised holes less deeply than our study in r²SCAN, by up to 2 eV in the widest gaps."}, "notes": ["Charges from +1 to −1 were calculated, in a supercell of 76 atoms whose images lie 9.8 Å apart. There, at one mean-value k-point, away from Γ, VASP relaxed seven defect structures with PBEsol, and then, with r²SCAN, the best at each charge that the defect held. A relaxation stops, often at its first step in the second functional, once it is predicted to gain under 4 meV more in the first or 8 meV in the second, and that gain is counted. One that runs out of steps may have up to 50 meV left. The size correction (after Kumagai and Oba) uses a static permittivity of 17 to 25 by axis.", "Where Nb has a partly filled d or f shell, its levels are less sure, since its structures and spins are r²SCAN's, and a hybrid too can misplace such a shell.", "This Nb has no valence electron left to give once the defect's charge is −1, so at +1 the further holes are on the host's atoms, some of which may have formed a new bond. Only the nearest neighbours are listed, so longer bonds may be left out.", "In such a compound of W, HSE06's gap may be too wide as well as too narrow, and the levels' depths err with it.", "The remaining notes are on the crystal's structure and ground state.", "In a wide-gap oxide of Ti, V, Nb, Ta, Mo or W, the gap in r²SCAN is typically 0 to 15% below the measured edge of absorption, by our tests."], "caution": "Some of these results are doubtful; see the notes after them.", "values": {"host_band_gap_eV": 4.53, "stable_charges": [1, -1], "further_charges_may_be_stable": true, "transition_levels": [{"charges": "+1/-1", "above_valence_band_eV": 0.73, "below_conduction_band_eV": 3.8}]}, "structure": {"cell": {"a": 9.762, "c": 9.324}, "sites": [["Y", "18f", 0.0419, 0.2545, 0.6439], ["W", "3a", 0, 0, 0], ["O", "18f", 0.0318, 0.2234, 0.4002], ["O", "18f", 0.0374, 0.1824, 0.8878]], "relaxed_in": "r²SCAN", "starting_structure": "a measured one from the Crystallography Open Database"}, "ground_state": {"method": "r²SCAN", "program": "our DFT code", "energy_above_hull_meV_per_atom": 0, "magnetic_order": "none"}, "notes_on_the_results": {"notes": ["VASP then ran HSE06 on three of the defect's structures and on the perfect cell, with the atoms held. Those are the states that were stable in r²SCAN or might become so, and the hybrid hasn't tested any other charge. The valence-band top is the perfect cell's highest level, moved by r²SCAN's step from its k-point to the true top, and the gap of 4.5 eV is HSE06's by our DFT code. These values leave out spin–orbit coupling, which narrows the ground state's gap by 0.09 eV.", "As the Fermi level rises through the gap, the defect's charge goes from +1 to −1. (+1/−1) lies 0.73 eV above the valence-band top and 3.80 eV below the conduction-band bottom. It takes more than one electron at once, but there the charge 0 lies 0.08 eV higher, so near that a negative U isn't shown.", "Counting from the valence-band top, the study from r²SCAN's energies, in the same gap, has (+1/0) unsettled at 0.18 eV; (0/−1) at 0.98 eV. That study's energy at a charge of 0 isn't plain r²SCAN's, whose self-interaction tends to spread a carrier. The trapped hole's energy is taken from its orbital, as calculated in the same structure without that carrier.", "At a charge of −1, it has 6 O at 2.02 Å, where W had 6 O at 1.94 Å. At a charge of +1, it has 6 O at 1.88 to 2.19 Å, where W had 6 O at 1.94 Å, and lies 0.4 Å off the site.", "With self-interaction taken out, the study in r²SCAN traps a hole 0.98 eV from the valence-band top, at a charge of 0. Methods can differ by half an eV or more on such a carrier, even on one structure."]}, "run_times": {"this_property": ["Our DFT code, r²SCAN single point (19 atoms, 54 k-points): 8 s on 4 vCPUs (Intel Xeon).", "Our DFT code, HSE06 single point with band energies (19 atoms, 3×3×3 k-mesh, bands at 4 k-points): 59 s on 16 vCPUs (AMD EPYC).", "Our DFT code, r²SCAN single point with band energies (19 atoms, 100 k-points, bands at 4 k-points): 12 s on 4 vCPUs (AMD EPYC).", "Our DFT code, r²SCAN DFPT Γ-point phonons, permittivity and Born charges with their ground state (19 atoms, 54 k-points, further k-points of its own for the field's response): 30 s on 16 vCPUs (AMD EPYC).", "pydefect, finite-size charge corrections, 13 runs: 2 to 4 s each on 4 vCPUs (AMD EPYC), summing to 32 s.", "Its runs, timed or not, include those on the perfect crystal, and the semilocal search for the defect's structures."]}}